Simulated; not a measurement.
{"film": "amorphous In–Mg oxide (In:Mg = 5:1)", "defect": "one added H", "series": "Added H atoms in amorphous In–Mg oxide (In:Mg = 5:1), from site to site", "method": "Plane-wave PAW DFT in our DFT code, at the one k-point (¼, ¼, ¼) and at the film's own fixed lattice. r²SCAN found the structures, with the middle of a smooth cutoff at 330 eV in the searches and then at 540 eV. HSE06, DD-PBE0 and HISS are single points at those structures, at 510 eV. DD-PBE0 has 1/ε∞ = 0.254 of exact exchange, by the film's calculated ε∞, and HISS is a double range-separated hybrid. An even number of electrons was relaxed without spin, and then tested for a lower magnetic state in r²SCAN, but in the hybrids only at saddles with a narrow gap. \"HSE06, relaxed\" is no single point, but has each structure converged again in HSE06. At each charge DFT relaxed starting structures about the site, and for a full shell that stayed there a learned potential proposed more. The lowest form at the site was taken, which needn't be the lowest in the cell. Where hops were searched, it then settled, step by step, into any lower minimum that it reaches with its electrons kept, either over less than 0.2 eV or, if that minimum is no hop away, by a way no higher than its lowest hop. Values are for the settled form unless they say otherwise. H was searched throughout one sphere, of radius 3.5 Å about an O, so its forms lie at different places. At +1 it's a hydroxyl. At −1 it was searched as H⁻ on metal, and separately as a hydroxyl beside two electrons that metals trap within 4.2 Å of the H, and a level takes the lower of those in each method unless it says otherwise. That second search mostly began by drawing two metals together as the O between them made way, or by making room for a lone pair on any Sn, Sb or Ge. It had no learned potential, hops or settling, so how fast its form arises is unknown, and charge 0 wasn't started from it. A hop moves an O or H by over 1.5 Å to another site, or changes what an H is bonded to. It keeps any trapped electrons at every minimum and saddle on its way, and in r²SCAN has a barrier back of at least 0.15 eV. Its barrier is r²SCAN's highest saddle over the start, with no zero-point energy or correction for images. Where it has several, those within 0.1 eV of that one were tested too, and some lower ones, as where its prefactor is large. Its rate adds the waiting time over any of them that lengthens the wait by a quarter or more in some method. An untested one may still be the slowest. A rate is along that one way, and counts no time in any minimum but the start. A hop's end may fall further. A single hop may be undone, so these aren't the activation energies of diffusion. Climbing-image nudged elastic bands (NEBs) ran towards the likeliest neighbouring minima. A saddle was sought at each hump, and any that converged was relaxed down both sides, until saddles, or NEBs with no hump, joined the two ends, or a few rounds had run. The lowest hops found are given, with each sort of end in turn. Rates are from harmonic transition-state theory with quantum modes and no thermal expansion, times Skodje and Truhlar's tunnelling factor for a parabolic barrier. A prefactor is one saddle's rate divided by exp(−barrier/kT), so it includes the zero-point energy, which the barrier leaves out. Every method's rate has r²SCAN's prefactor, in which any other mode within 15 cm⁻¹ of zero counts as 15. The modes are the whole cell's, at the lower cutoff. Structures and charges are r²SCAN's. A metal counts as bonded to O and to H within 2.65 and 2.45 Å for In and 2.65 and 2.45 Å for Mg. A bond to O is broken or made if it passes that by 0.15 Å on both sides. Coordinates are in Å from the O, the vacant site, the H or the middle of two H.", "film's_making": "The film is modelled by 6 cubic and periodic cells of 145 atoms, with no surface and no hydrogen of their own. They're fully oxidised (In at +3, Mg at +2), so no cation dopes them, and they have no carriers. A learned potential cooled each from a melt, at 30 K/ps from 1,900 to 700 K, at no pressure. Its cations began mixed at random, and cells so small can't show whether they would separate. 2 more of this film's cells were dropped for beginning to crystallise. r²SCAN relaxed the cells to zero pressure, though a cube keeps a shear stress, mostly of 1 to 2 GPa, and aged them: it put a vacancy (neutral, and +2) or a proton at each O, or a hydride beside each metal atom, relaxed, undid that and relaxed again, and kept forms that were over 0.04 eV lower with no O–O or metal–metal bond. A wider search can still find lower ones. A sputtered or ALD film isn't made so, and its structure may differ.", "known_errors": "A random sample of defects was repeated, across some tens of amorphous oxides of In or Sn with various other cations. At the same structures, 55 r²SCAN barriers differed in VASP by 0.04 eV (root mean square; 5% of their mean). Against the RPA at the same structures, 227 barriers differed by 14% of their mean in r²SCAN, 8% in HSE06, 7% in DD-PBE0 and 18% in HISS (root mean squares). On average r²SCAN's were 7% lower, and HISS's 7% higher. The following tests are of the same methods in amorphous In–Ga–Zn oxides, and not in this film. At 34 sites r²SCAN's search was repeated with twice the effort and another seed. Of their 50 lowest barriers, 37 stayed within 0.05 eV. The rest moved by a median of 24%, and three several-fold, mostly as the defect began in another form. At the full cutoff and with opposite finite differences, 12 hops' r²SCAN prefactors moved by 0.08 of a decade (root mean square; 20%), but the harmonic approximation itself wasn't tested. Converged again in cells eight times as large, in r²SCAN at the lower cutoff, 61 barriers moved by 0.10 eV (root mean square; 12% of their mean), and most where the defect rearranges the film widely. Nine more had saddles whose filled level lay over r²SCAN's conduction edge or within 0.3 eV of it, and at least four of those ionised. Even with their electrons kept at the defect, the nine fell by 25% on average (17% in HSE06 at those structures), and two by over 75%. ", "lab_check": "Nothing that this method gives for defects in this film has been checked against measurements. Against six measured amorphous oxides with Sn or Mg, HSE06's gaps were on average 31% too narrow, and HISS's and DD-PBE0's 12 and 15% off (root mean squares). What follows is of the same method in oxides of In, Ga and Zn alone. We found no measurement of single hops in a film, or of H⁻'s, so only H⁺'s long-range diffusion was tested. For H⁺ in crystalline In₂O₃, HSE06's diffusivity at 450 °C was 6 times the measured one, within our bar of 30 times, but its activation energy was 44% (0.21 eV) too high, which misses our bar of 25%. In amorphous InGaZnO₄, HSE06's diffusivity (a geometric mean of eight cells) was off from four measured ones by a factor of 12 (from the logarithms' root mean square), within the bar of 30, being about 12 times too low at 100 °C and 19 times too high at 400. Its activation energy was 54% (0.44 eV) over the slope through those four, which misses the bar of 25%, and the other methods' were 46 to 68% over. The search was widened after the first comparison, in which HSE06 had a factor of 14 and 61%. The four are from one study, by way of a later paper's figure, of films rich in H whose ratio we took to be 1:1:1, and don't lie on one line: deuterium's slope up to 200 °C is 0.89 eV, and H's from 300 °C is 1.29. In crystalline ZnO, where we set no bar as measured slopes disagree, HSE06's diffusivity at 300 °C was about 85 times two measured ones, which traps may lower. Models of films' anneals and transistors' drift that were built on like calculations have missed their tests against measurements.", "cell": {"atoms": "In50 Mg10 O85", "side_Å": 12.41, "film's_density_g/cm³": 6.47}, "site": "cell 1, site 112, an O that was chosen at random, apart from its cell's others", "charges": [{"charge": "+1", "start": {"hydrogen_is": "a hydroxyl", "hydrogen": [{"nearest_O_Å": 0.98, "next_O_Å": 1.89, "between_those_O_Å": 2.82, "nearest_O's_metals": "Mg at 2.05 Å (5 O), Mg at 2.15 Å (5 O), In at 2.19 Å (6 O)", "Bader_charge_e": 0.6}]}, "search": "18 relaxations at neighbouring places, 36 NEBs and 38 saddles", "hops": [{"hop": "the proton moves to another O", "saddles_on_the_way": 2, "H_moves_Å": [2.49], "film's_change": {"furthest_move": "In by 1.30 Å", "move_over_0.5_Å": "3 In and 2 O", "bonds_broken": "4 In–O and 1 Mg–O", "bonds_made": "4 In–O"}, "saddle": {"its_unstable_mode_moves_most": "H", "hydrogen": [{"nearest_O_Å": 1.224, "next_O_Å": 1.26, "between_those_O_Å": 2.47, "nearest_O's_metals": "Mg at 2.01 Å (4 O), In at 2.15 Å (5 O), In at 2.49 Å (6 O)", "Bader_charge_e": 0.58}], "atoms_within_3.5_Å_of_the_moving_H_xyz": "H 0.00 0.00 0.00; O -0.04 -0.13 -1.22; O -0.04 -0.13 1.25; Mg -1.31 -1.59 -0.67; Mg 1.61 -1.22 1.15; O 1.23 2.33 0.22; O 2.75 -0.36 -0.22; In 0.53 1.78 2.08; In 1.66 -1.29 -1.83; In 0.21 2.32 -1.57; Mg -2.63 1.20 0.11; O 1.40 -2.70 -0.16; O -2.97 -0.68 -0.59; O -1.91 2.00 -1.62; O -1.57 -2.59 1.09; O -1.62 2.39 1.60; In -0.91 -1.74 2.85", "imaginary_wavenumber_cm⁻¹": 1028}, "end": {"hydrogen_is": "a hydroxyl", "hydrogen": [{"nearest_O_Å": 0.988, "next_O_Å": 1.87, "between_those_O_Å": 2.82, "nearest_O's_metals": "Mg at 2.03 Å (5 O), In at 2.15 Å (5 O), In at 2.62 Å (6 O)", "Bader_charge_e": 0.6}]}, "end_over_the_start_eV": {"r²SCAN": 0.36, "HSE06": 0.32, "DD-PBE0": 0.33, "HISS": 0.3, "HSE06, relaxed": 0.33}, "barrier_eV": {"r²SCAN": 0.73, "HSE06": 0.72, "DD-PBE0": 0.73, "HISS": 0.74, "HSE06, relaxed": 0.73}, "barrier's_range_across_methods": {"eV": 0.02, "percent_of_their_mean": 3}, "zero-point_change_eV": -0.07, "rates": {"100 °C": {"prefactor_THz": 7.0, "log10_of_the_rate_per_second": {"r²SCAN": 3.0, "HSE06": 3.2, "DD-PBE0": 3.0, "HISS": 2.8, "HSE06, relaxed": 3.0}, "range_in_decades": 0.3, "H's_rate_over_D's": 5.3}, "250 °C": {"prefactor_THz": 2.1, "log10_of_the_rate_per_second": {"r²SCAN": 5.3, "HSE06": 5.4, "DD-PBE0": 5.3, "HISS": 5.2, "HSE06, relaxed": 5.3}, "range_in_decades": 0.2, "H's_rate_over_D's": 3.1}, "400 °C": {"prefactor_THz": 1.2, "log10_of_the_rate_per_second": {"r²SCAN": 6.6, "HSE06": 6.7, "DD-PBE0": 6.6, "HISS": 6.5, "HSE06, relaxed": 6.6}, "range_in_decades": 0.2, "H's_rate_over_D's": 2.4}}}, {"hop": "the proton moves to another O", "saddles_on_the_way": 1, "H_moves_Å": [2.23], "film's_change": {"furthest_move": "In by 1.38 Å", "move_over_0.5_Å": "3 In, 1 Mg and 2 O", "bonds_broken": "3 In–O and 1 Mg–O", "bonds_made": "4 In–O"}, "saddle": {"its_unstable_mode_moves_most": "In", "hydrogen": [{"nearest_O_Å": 1.013, "next_O_Å": 1.65, "between_those_O_Å": 2.59, "nearest_O's_metals": "In at 2.06 Å (5 O), In at 2.16 Å (6 O), In at 2.30 Å (6 O)", "Bader_charge_e": 0.63}], "atoms_within_3.5_Å_of_the_moving_H_xyz": "H 0.00 0.00 0.00; O 0.48 0.89 -0.08; O -0.75 -1.17 0.89; O -0.66 -0.86 -1.94; In 0.27 1.34 1.92; Mg 1.04 -1.99 0.84; In -0.33 1.56 -1.96; O 2.22 -1.19 -0.56; Mg -1.66 -2.17 -0.74; O -2.03 1.61 1.37; In 2.70 1.01 -0.70; Mg -3.07 0.41 -0.17; In 1.05 -2.07 -2.17; O 1.66 1.14 -2.64; O -2.44 1.26 -1.91", "imaginary_wavenumber_cm⁻¹": 70}, "end": {"hydrogen_is": "a hydroxyl", "hydrogen": [{"nearest_O_Å": 0.989, "next_O_Å": 1.9, "between_those_O_Å": 2.77, "nearest_O's_metals": "In at 2.16 Å (5 O), In at 2.20 Å (6 O), In at 2.27 Å (6 O)", "Bader_charge_e": 0.6}]}, "end_over_the_start_eV": {"r²SCAN": 0.5, "HSE06": 0.49, "DD-PBE0": 0.49, "HISS": 0.49, "HSE06, relaxed": 0.51}, "barrier_eV": {"r²SCAN": 0.92, "HSE06": 0.94, "DD-PBE0": 0.94, "HISS": 0.98, "HSE06, relaxed": 0.95}, "barrier's_range_across_methods": {"eV": 0.06, "percent_of_their_mean": 6}, "zero-point_change_eV": -0.01, "rates": {"100 °C": {"prefactor_THz": 1.3, "log10_of_the_rate_per_second": {"r²SCAN": -0.3, "HSE06": -0.5, "DD-PBE0": -0.6, "HISS": -1.1, "HSE06, relaxed": -0.7}, "range_in_decades": 0.8, "H's_rate_over_D's": 1.2}, "250 °C": {"prefactor_THz": 1.1, "log10_of_the_rate_per_second": {"r²SCAN": 3.2, "HSE06": 3.0, "DD-PBE0": 3.0, "HISS": 2.6, "HSE06, relaxed": 2.9}, "range_in_decades": 0.6, "H's_rate_over_D's": 1.2}, "400 °C": {"prefactor_THz": 0.95, "log10_of_the_rate_per_second": {"r²SCAN": 5.1, "HSE06": 5.0, "DD-PBE0": 4.9, "HISS": 4.6, "HSE06, relaxed": 4.9}, "range_in_decades": 0.4, "H's_rate_over_D's": 1.1}}}, {"hop": "the proton moves to another O", "saddles_on_the_way": 2, "at_the_highest": "H turns on its O", "H_moves_Å": [3.18], "film's_change": {"furthest_move": "O by 0.46 Å"}, "saddle": {"its_unstable_mode_moves_most": "H", "hydrogen": [{"nearest_O_Å": 0.959, "next_O_Å": 2.62, "between_those_O_Å": 3.13, "nearest_O's_metals": "In at 2.18 Å (6 O), In at 2.19 Å (5 O)", "Bader_charge_e": 0.51}], "atoms_within_3.5_Å_of_the_moving_H_xyz": "H 0.00 0.00 0.00; O 0.61 0.58 0.46; Mg -0.51 -1.36 -1.73; In 0.41 0.06 2.58; O 1.00 -2.36 -0.54; In 0.86 2.55 -0.43; O -2.33 -0.43 -1.70; O -1.01 2.30 -1.54; O -1.59 -0.46 2.66; In -2.77 1.33 -0.60; O 0.12 -0.10 -3.18; O -2.11 2.13 1.14; O -1.93 -2.58 0.53; O 2.32 0.88 2.37; In 3.38 0.44 0.60; O 3.21 -0.54 -1.17", "imaginary_wavenumber_cm⁻¹": 450}, "end": {"hydrogen_is": "a hydroxyl", "hydrogen": [{"nearest_O_Å": 0.987, "next_O_Å": 1.82, "between_those_O_Å": 2.78, "nearest_O's_metals": "In at 2.26 Å (5 O), In at 2.29 Å (6 O), Mg at 2.33 Å (6 O)", "Bader_charge_e": 0.58}]}, "end_over_the_start_eV": {"r²SCAN": 0.44, "HSE06": 0.46, "DD-PBE0": 0.47, "HISS": 0.53, "HSE06, relaxed": 0.47}, "barrier_eV": {"r²SCAN": 0.98, "HSE06": 0.96, "DD-PBE0": 0.96, "HISS": 0.96, "HSE06, relaxed": 0.96}, "barrier's_range_across_methods": {"eV": 0.02, "percent_of_their_mean": 2}, "zero-point_change_eV": -0.01, "rates": {"100 °C": {"prefactor_THz": 4.9, "log10_of_the_rate_per_second": {"r²SCAN": -0.5, "HSE06": -0.2, "DD-PBE0": -0.3, "HISS": -0.3, "HSE06, relaxed": -0.2}, "range_in_decades": 0.3, "H's_rate_over_D's": 1.5}, "250 °C": {"prefactor_THz": 4.9, "log10_of_the_rate_per_second": {"r²SCAN": 3.3, "HSE06": 3.5, "DD-PBE0": 3.4, "HISS": 3.4, "HSE06, relaxed": 3.5}, "range_in_decades": 0.2, "H's_rate_over_D's": 1.4}, "400 °C": {"prefactor_THz": 5.0, "log10_of_the_rate_per_second": {"r²SCAN": 5.4, "HSE06": 5.5, "DD-PBE0": 5.5, "HISS": 5.5, "HSE06, relaxed": 5.5}, "range_in_decades": 0.1, "H's_rate_over_D's": 1.4}}}]}, {"charge": "−1", "start": {"hydrogen_is": "H on metal", "hydrogen": [{"nearest_O_Å": 2.342, "its_metals": "In at 1.74 Å (5 O), Mg at 1.90 Å (4 O)", "Bader_charge_e": -0.49}]}, "search": "43 relaxations at neighbouring places, 21 NEBs and 26 saddles", "ionising": "It can give electrons to the conduction band, as it becomes a hydroxyl. In r²SCAN the lowest such way found has its top 0.35 eV over the start. That is only an upper bound, and has no rate, since the band lies well over its true edge at this k-point. That way is lower than any hop that was found at this charge, so in r²SCAN it would probably ionise first.", "hops": [{"hop": "H moves among the metals", "saddles_on_the_way": 3, "H_moves_Å": [3.07], "film's_change": {"furthest_move": "In by 1.18 Å", "move_over_0.5_Å": "2 In, 3 O and 1 Mg", "bonds_broken": "4 In–O and 1 Mg–O", "bonds_made": "4 In–O and 1 Mg–O"}, "saddle": {"its_unstable_mode_moves_most": "H", "hydrogen": [{"nearest_O_Å": 2.153, "its_metals": "Mg at 1.81 Å (4 O), In at 2.37 Å (6 O)", "Bader_charge_e": -0.6}], "atoms_within_3.5_Å_of_the_moving_H_xyz": "H 0.00 0.00 0.00; Mg -1.08 -1.22 -0.79; O -0.41 1.24 1.71; In 1.68 1.32 1.03; O 0.09 -0.52 -2.36; O 2.41 -0.47 -0.22; In -2.15 1.47 0.20; O -1.41 -1.94 1.15; In -0.41 -0.73 2.55; In 0.52 1.71 -2.24; O 1.13 2.65 -0.48; O 1.65 -0.56 2.38; O -2.91 -0.39 -0.55; O -1.45 2.11 -1.63; In 2.24 -2.26 0.83; In 2.07 -1.26 -2.24", "imaginary_wavenumber_cm⁻¹": 245}, "end": {"hydrogen_is": "H on metal", "hydrogen": [{"nearest_O_Å": 2.288, "its_metals": "In at 1.84 Å (5 O), Mg at 1.89 Å (4 O), In at 2.40 Å (5 O)", "Bader_charge_e": -0.56}]}, "end_over_the_start_eV": {"r²SCAN": -0.47, "HSE06": -0.52, "DD-PBE0": -0.52, "HISS": -0.6, "HSE06, relaxed": -0.51}, "barrier_eV": {"r²SCAN": 0.36, "HSE06": 0.3, "DD-PBE0": 0.31, "HISS": 0.31, "HSE06, relaxed": 0.31}, "barrier's_range_across_methods": {"eV": 0.06, "percent_of_their_mean": 20}, "zero-point_change_eV": -0.01, "rates": {"100 °C": {"prefactor_THz": 0.27, "log10_of_the_rate_per_second": {"HSE06": 7.4, "DD-PBE0": 7.3, "HISS": 7.3, "HSE06, relaxed": 7.3}, "range_in_decades": 0.1, "H's_rate_over_D's": 1.6}, "250 °C": {"prefactor_THz": 0.21, "log10_of_the_rate_per_second": {"HSE06": 8.4, "DD-PBE0": 8.4, "HISS": 8.4, "HSE06, relaxed": 8.4}, "range_in_decades": 0.1, "H's_rate_over_D's": 1.5}, "400 °C": {"prefactor_THz": 0.19, "log10_of_the_rate_per_second": {"HSE06": 9.0, "DD-PBE0": 9.0, "HISS": 9.0, "HSE06, relaxed": 9.0}, "range_in_decades": 0.1, "H's_rate_over_D's": 1.4}}, "notes": ["At the saddle, in r²SCAN, the highest filled level lies over the conduction edge or within 0.3 eV of it, so in a larger cell the band may take its electrons."]}, {"hop": "H moves among the metals", "saddles_on_the_way": 3, "H_moves_Å": [3.46], "film's_change": {"furthest_move": "In by 1.13 Å", "move_over_0.5_Å": "2 In and 4 O", "bonds_broken": "3 In–O and 1 Mg–O", "bonds_made": "4 In–O and 1 Mg–O"}, "saddle": {"its_unstable_mode_moves_most": "H", "hydrogen": [{"nearest_O_Å": 1.994, "its_metals": "In at 1.77 Å (5 O)", "Bader_charge_e": -0.34}], "atoms_within_3.5_Å_of_the_moving_H_xyz": "H 0.00 0.00 0.00; In 0.90 0.82 -1.28; O -0.82 -1.36 1.21; O 0.60 2.28 0.44; In -0.37 -2.41 -0.56; In -1.51 2.02 0.30; O 0.23 -1.22 -2.24; O -1.14 1.72 -1.82; O 2.85 0.56 0.04; O 1.75 -0.03 2.54; O 1.91 -2.44 -0.39; In 2.82 -1.28 1.12; O -3.04 0.83 1.01; In -2.93 -1.21 0.98; In 0.34 -1.76 2.85; In 2.32 1.90 1.74", "imaginary_wavenumber_cm⁻¹": 157}, "end": {"hydrogen_is": "H on metal", "hydrogen": [{"nearest_O_Å": 2.431, "its_metals": "In at 1.99 Å (6 O), In at 2.09 Å (5 O)", "Bader_charge_e": -0.51}]}, "end_over_the_start_eV": {"r²SCAN": 0.24, "HSE06": 0.23, "DD-PBE0": 0.23, "HISS": 0.25, "HSE06, relaxed": 0.24}, "barrier_eV": {"r²SCAN": 0.54, "HSE06": 0.44, "DD-PBE0": 0.45, "HISS": 0.41, "HSE06, relaxed": 0.45}, "barrier's_range_across_methods": {"eV": 0.13, "percent_of_their_mean": 29}, "zero-point_change_eV": 0.0, "other_saddles_that_slow_it": [{"over_r²SCAN's_highest_eV": {"r²SCAN": -0.07, "HSE06": 0.0, "DD-PBE0": 0.0, "HISS": 0.06}, "imaginary_wavenumber_cm⁻¹": 192, "zero-point_change_eV": -0.04, "prefactor_THz": {"100 °C": 3.0, "250 °C": 2.1, "400 °C": 1.7}}, {"over_r²SCAN's_highest_eV": {"r²SCAN": -0.12, "HSE06": -0.13, "DD-PBE0": -0.13, "HISS": -0.13}, "imaginary_wavenumber_cm⁻¹": 53, "zero-point_change_eV": 0.03, "prefactor_THz": {"100 °C": 0.16, "250 °C": 0.18, "400 °C": 0.18}}], "rates": {"100 °C": {"prefactor_THz": 2.1, "log10_of_the_rate_per_second": {"HSE06": 6.1, "DD-PBE0": 6.0, "HISS": 6.1, "HSE06, relaxed": 5.9}, "range_in_decades": 0.2, "H's_rate_over_D's": 1.3}, "250 °C": {"prefactor_THz": 2.0, "log10_of_the_rate_per_second": {"HSE06": 7.6, "DD-PBE0": 7.6, "HISS": 7.7, "HSE06, relaxed": 7.5}, "range_in_decades": 0.2, "H's_rate_over_D's": 1.2}, "400 °C": {"prefactor_THz": 1.9, "log10_of_the_rate_per_second": {"HSE06": 8.5, "DD-PBE0": 8.4, "HISS": 8.5, "HSE06, relaxed": 8.4}, "range_in_decades": 0.2, "H's_rate_over_D's": 1.2}}, "notes": ["At the saddle, in r²SCAN, the highest filled level lies over the conduction edge or within 0.3 eV of it, so in a larger cell the band may take its electrons.", "Its rates, and H's over D's (in r²SCAN), count the other saddles given too, while the barrier and the prefactor beside them are those of r²SCAN's highest alone. A height over it is from single points at both saddles, as the search left them, with spin tested only at a narrow gap. Relaxed HSE06 takes HSE06's."]}]}], "note_on_the_runs": "A run of rough relaxations has up to four, with the time of all and the steps of the longest.", "run_times": ["rough r²SCAN relaxations of a search, in our DFT code, 17 runs (146 atoms): 216 to 1,459 s each on 4 vCPUs (AMD EPYC, Intel Xeon).", "rough r²SCAN bands, with their saddles and descents, in our DFT code, 57 runs (146 atoms): 165 to 4,582 s each on 4 vCPUs (AMD EPYC, Intel Xeon).", "r²SCAN saddle search and single point, in our DFT code, 6 runs (146 atoms): 201 to 548 s each on 8 vCPUs (AMD EPYC, Intel Xeon).", "single points in HSE06, DD-PBE0, HISS, with the search for lower states, in our DFT code, 10 runs (146 atoms): 34 to 96 s each on one H100.", "HSE06 saddle search and single point, in our DFT code, 5 runs (146 atoms): 26 to 27 s each on one H100.", "r²SCAN relaxation and single point, in our DFT code, 5 runs (146 atoms): 164 to 447 s each on 8 vCPUs (AMD EPYC, Intel Xeon).", "HSE06 relaxation and single point, in our DFT code, 5 runs (146 atoms): 19 to 22 s each on one H100.", "the whole cell's rough r²SCAN force constants, by finite differences, in our DFT code, 10 runs (146 atoms): 136 to 198 s each on one H100.", "single points in r²SCAN, HSE06, DD-PBE0, HISS, with the search for lower states, in our DFT code, 6 runs (146 atoms): 36 to 93 s each on one H100."]}